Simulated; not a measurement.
{"film": "NbSi2", "face": "NbSi₂(10-12)", "precursor": "NbH3Cp2", "co_reactants": ["SiH4", "H2"], "abbreviations": {"CpH": "cyclopentadiene, C5H6", "Cp": "cyclopentadienyl, C5H5"}, "about": "A calculated cycle of thermal atomic layer deposition (ALD), in growth on one face of the film itself, so it says nothing of nucleation on another material. Its values are calculated, and use a measurement only where they say so. The precursor and the process may never have been tried, and volatility wasn't calculated. * marks an adsorbed species, (g) a gas and (s) a solid. Formulas show which atoms are joined, and no multiple bonds.", "caveat": "In rev-vdW-DF2's tests of this slab with Cl, CO and an adatom, a finer k-mesh than the energies' moved an energy of adsorption by up to 0.006 eV (0.5%), a wider cell (where the site was the same) by 0.01 eV (1.0%), and more held layers by 0.03 eV (2.5%), where the percentages are of those energies' mean size.", "series": ["Thermal ALD on NbSi₂(10-12) with SiH4 and then H2, in which the metal's precursor changes", "Thermal ALD on NbSi₂(10-12) from NbH3Cp2, in which the co-reactant changes", "Thermal ALD from NbH3Cp2 and SiH4 and then H2, in which the film or its face changes"], "conditions": "NbH3Cp2 at 10 Pa for 2 s, then SiH4 at 100 Pa for 10 s, then H2 at 100 Pa for 10 s, each followed by 5 s in vacuum.", "method": {"slab": "The slab was cut from the crystal at rev-vdW-DF2's lattice (a = 4.810, c = 6.607 Å), and is 7.6 Å thick, with its lowest 52% of atoms held and Si outermost. In rev-vdW-DF2 it had the lowest surface energy, by only 1 to 3%, of 24 endings of 6 low-index faces that aren't polar, each in its smallest cell, at chemical potentials midway between those of the film's equilibria with its two neighbouring solids.", "dft": "Plane-wave PAW DFT in our DFT code. Each adsorbed fragment and each step was calculated alone on a slab about 11 to 14 Å wide. Learned potentials proposed poses and paths, and rev-vdW-DF2 gave the structures and the adsorbates' harmonic vibrations. r²SCAN+rVV10, optB88-vdW and RPBE are single points on those. optB88-vdW is close kin to rev-vdW-DF2, so their agreement shows little. RPBE has no dispersion, and can leave a molecule unbound on those structures, which acts as a false barrier to its landing, so its kinetics means little for bulky precursors.", "network": "The steps were listed by rule: the loss of each ligand, the scissions of small fragments, chosen transfers of H and of ligands, and the ways to volatile products. A step outside that list may be faster. A metal complex or silane that any of our cycles doses is taken only in the pose in which it lands, even where a step makes it on the face. Some have a form that is lower by 0.2 to about 2 eV, so such a step can be far too slow. A larger ligand breaks down only by the one or two routes that a rough search with the learned potential PET-MAD found easiest, and takes H in one order. That choice matters: for one Ru precursor, adding other cycles' carbon fragments cut the growth 7 to 600 times, and the precursor's own deposition thousands of times.", "rates": "Harmonic transition-state theory, on the adsorbates' own modes less a saddle's lowest, with those under 50 cm⁻¹ raised to that, and ideal gases with their full entropy. There's no tunnelling, and equivalent paths count once. Diffusion and a molecule's landing in its adsorbed state are assumed to have no barrier. An atom joins or leaves a solid, with no barrier, as a bare adatom. On a flat face a lone one usually lies well above the solid, so the last ligand may leave more easily at a real step or island. A metal atom can also do so with one of the face's O, as at a kink, and in a further run with one halogen. Either can give etching, which may or may not be real. Where DFT's layers of a compound film's own elements, or of Al or Zn, gather into islands, atoms also pass straight between those and the solids, which can speed etching as well as growth, though a step's values are a lone adatom's. Other atoms first have to leave theirs.", "simulation": "Our own mean-field rate equations, with 15 sites a nm² and nothing fitted to measurements, ran from the clean face for up to 100 cycles. Residues can go on building up for thousands, so even a growth that isn't marked as still changing may later fall, or stop. By-products never return, one with a metal, Si or B but no C or H leaves no faster than its vapour pressure in that functional allows (where it isn't also a reactant, and the calculated solids and 100 Pa of O2 can make it up; RPBE's is often many powers of ten above the others', and can give false etching), and the face keeps its structure. In a cycle, residues stay on top and block the face, and a solid that their chemical potentials favour is only noted. The precursor was also run by itself, on the steps that all its cycles on this face share, and once more with its metal's carbides, nitrides, oxides and phosphides free to grow and one atomic layer of the film within reach. Any carbon of its own can also become graphite, with no barrier, in a third such run, and in no other. In those three its own O, and its N except on a nitride, are crowded as its other fragments are. No other solid has a surface of its own, so the model can miss the growth of an oxide that ends a real window. The cycles ended sooner only where they repeated exactly, or were very slow to integrate. Any others are marked as still changing if their deposit varied by over 5% plus 0.005 atoms a nm² in the last 30, unless they swing. A swing's mean can depend on the time steps. The metal and each calculated compound of the film's two elements can grow, with no barrier to nucleation or to mixing, though a bare metal atom reaches a compound only through its pure solid, and one atomic layer of the earlier film can react in each cycle, or in the whole of a reactant's run by itself. Many windows rest on that depth. Si or B that nothing takes up stays adsorbed, so its dose limits itself by assumption. Bare foreign adatoms that are under 1e-20 a site name no solid, unless the face also holds islands of them, or bare carbon chains.", "crowding": "A fragment's binding weakens as in DFT's layers of it, or of one with the same two or more atoms other than H, and steeply beyond the densest, which a small cell can make too sharp for a large ligand. Any other, and NH3, is raised by the layer's spreading pressure times its van der Waals footprint, and if it's volatile by at most its binding. Any attraction in DFT's layers is left out, unless single atoms gather into islands. A gas with a calculated vapour pressure counts as volatile above 1e-4 Pa, a sharp switch that can itself start or stop the growth. Only this cycle's own layers lend their curves, so another cycle on this face may crowd the same fragment differently. A molecule that may lie on top of the layer takes almost no room, so one that evaporates slowly can pile up past a layer. A metal complex's saddle is raised as its reactants are, and any other by the mean of its two sides. There are no hydrogen bonds between unlike species, so NH3 and H2O are hindered too much. In 5678 of our rev-vdW-DF2 calculations of a fragment or a saddle in a layer of another, made after this rule was chosen, the mean rise was 0.52 eV, and 0.80 eV by this rule, whose mean error was 0.50 eV (77% of the rises' mean size). 40% of those layers were of O, CO, Cl or F, and 75% on pure metals. A full layer can jam, since a step's products need their whole size in it, which can give a false lack of growth. Growth can be very sensitive to those sizes: making one residue 7% smaller cut one cycle's a hundredfold, and giving fragments that differ only in H their own sizes, in place of one, moved some onsets by over 200 K, in several functionals alike. The model also assumes that H crowds only H, that bare metal atoms crowd only each other, that a co-reactant's own O, N, halogen, Si, B, Al or Zn species crowd only each other (but for O beside a halide or oxide precursor), and that all the rest crowd each other. In DFT's layers those groups do crowd each other. The assumption stands in for a real layer's defects and for reactions on top of it, so the groups' amounts can add up to more than a real face holds. One further run has a single group. Where a layer was calculated in two cells, and its lone fragment binds more strongly in the wider one than in the narrower, that gain is left out, as is any smaller repulsion."}, "checks_against_measurements": ["This model missed our pass mark against published processes (70% of each outcome right, and temperatures within 50 K, better than guessing their median and 75% in order). So did an earlier version, whose cases guided its changes. It ran at its own doses, on flat faces, and is fitted to no case, but wasn't built blind to any. Growth counted, self-limited or not, at any temperature that the paper tried, unless one foreign solid stayed favoured. The figures are rev-vdW-DF2's. Its new cases are too few for a pass. Of 6 processes that grew the metal, it grew it in 3, but all of those are just old cases with one more dose. In 6 that grew an oxide or a nitride, it grew no metal, but nothing else either. For 7 precursors, its temperatures of decomposition were a mean 219 K from the published ones (42% of the absolute temperature; +162 K with its sign), or 120 K (23%; +40 K) if their carbon can become graphite, against 85 K for guessing their median. Many of the published ones are only upper bounds, and one is disputed. On the old cases, which are no test of the changes, it grew the metal in 19 of the 24 that did (RPBE in 4, and rev-vdW-DF2 in 2 if every adsorbate crowds every other), and wrongly in 3 of the 11 that didn't. It was off by 78 K (16%; +58 K) in 18 lowest reported temperatures of growth, against 47 K for guessing, and by 267 K (50%; +255 K) in 8 of decomposition, or 126 K (24%; +37 K) with graphite, against 86 K. Temperatures outside 50 to 650 °C count as those ends, and without graphite 9 of the 15 precursors didn't decompose below 650 °C. Most of the processes that grew the metal burn the ligands of Ru, Rh or Ir, and none confirms the model's growth from a chloride, or of a silicide or an aluminide.", "Against the tabulated enthalpies of 26 whole reactions of 12 precursors (halides, carbonyls and RuO₄), for each molecule of precursor, the mean absolute error was 1.57 eV (47% of the mean size) in rev-vdW-DF2, 1.59 (47%) in r²SCAN+rVV10, 1.94 (57%) in optB88-vdW and 1.76 (52%) in RPBE. Every one was too far uphill in every method, so the methods' spread doesn't show this error. VASP repeated three of them in all but RPBE, and was a further 0.05 to 0.36 eV uphill (2% to 13% of the error). In rev-vdW-DF2, 93 differences between them of over 0.3 eV (5.1 on average) were 15% off, and 95% had the right sign. So rev-vdW-DF2 missed our pass mark (0.5 eV and 15%). For 3 that burn two precursors' ligands, the mean absolute error was 5.53 eV (8.9% of the mean size) in rev-vdW-DF2, 4.46 (7.1%) in r²SCAN+rVV10, 5.67 (9.1%) in optB88-vdW and 4.88 (7.8%) in RPBE. So rev-vdW-DF2 missed our pass mark (the same).", "Against 15 barriers of small molecules on Ru, Rh, Ir and NiAl, derived from measurements (three are those of functionals that match molecular beams, one of them RPBE), the mean absolute error was 0.41 eV (46% of the mean size) in rev-vdW-DF2, 0.50 (55%) in r²SCAN+rVV10, 0.35 (39%) in optB88-vdW and 0.16 (18%) in RPBE. On average rev-vdW-DF2 put the 7 from the gas 0.56 eV (77%) too low, the 5 splittings on the surface 0.29 eV (31%) too low and the 3 recombinations 0.28 eV (22%) too high. In rev-vdW-DF2, 29 differences between them of over 0.2 eV (0.87 on average) were 58% off, and 86% had the right sign. So rev-vdW-DF2 missed our pass mark (0.2 eV and 25%, with differences under 50% off and 85% right in sign). RPBE met it. Trends between faces are barely tested. No measured case had a halogen, a precursor or a large ligand, or was on Mo or a silicide.", "Against 9 binding energies of H, O and small molecules on Ru, Rh and Ir, derived from measurements, the mean absolute error was 0.33 eV (29% of the mean size) in rev-vdW-DF2, 0.49 (43%) in r²SCAN+rVV10, 0.33 (29%) in optB88-vdW and 0.29 (25%) in RPBE. In rev-vdW-DF2, all of them were too strong. RPBE's error is mostly that of NH₃ and two alkanes, which it binds too weakly or not at all. In rev-vdW-DF2, 7 differences between them of over 0.2 eV (0.61 on average) were 25% off, and 100% had the right sign. So rev-vdW-DF2 missed our pass mark (0.2 eV and 25%, with differences under 50% off and 85% right in sign). Trends between faces are barely tested. No measured case had a halogen, a precursor or a large ligand, or was on Mo or a compound."], "this_network": {"fragments": 71, "steps": {"with a saddle": 92, "with no saddle on their lowest proposed path": 2, "with an estimated top": 5}, "layers": 12}, "how_steps_are_given": "Each functional's list is the reaction energy and the barrier (electronic, in eV), and log10 of the rate constant per second at 200, 300 and 400 °C. All are for the bare face, and count from reactants that lie apart, so crowding changes them. A rate is the constant times each reactant's coverage, and a landing's is for one site at its dose's pressure. The bonds and the prefactor are rev-vdW-DF2's, and the prefactor goes with the electronic barrier at 300 °C. The lists of fastest steps rank only scissions, chosen transfers and desorption, and not additions or most other reverse steps, which may be faster.", "cycle": {"simulation": "rev-vdW-DF2's at 600 °C", "outcome": "self-limited growth, with solid SiC favoured", "its last cycle's balance for each Nb atom, to two figures, without traces but with side reactions, which an endless supply of gas can make huge": "NbH3Cp2(g) + 2 SiH4(g) → NbSi2(s) + 4.9 C2H2(g) + 5.3 H2(g) + 0.17 CH3(g)", "route": "One closed route along that cycle's net flows, for one unit of NbSi2. Others run beside it, so its net reaction needn't be the balance. On balance this route takes up no H2.", "net": {"reaction": "NbH3Cp2(g) + 2 SiH4(g) → NbSi2(s) + 5 C2H2(g) + 11/2 H2(g)", "electronic energy, and free energy at 200, 300 and 400 °C with each gas at 1 bar, in eV": {"rev-vdW-DF2": [9.69, 3.93, 2.86, 1.77], "r²SCAN+rVV10": [10.47, 4.71, 3.64, 2.55], "optB88-vdW": [9.76, 4.0, 2.93, 1.84], "RPBE": [8.86, 3.1, 2.03, 0.94]}, "agreement": "The functionals agree on the sign at 300 °C, where they differ by up to 1.61 eV, or 56% of its mean size.", "by_other_methods": {"about": "Enthalpy at 298 K, partly from measurement. The gases and the solid's free atoms are in each method, in Gaussians, with rev-vdW-DF2's vibrations. The atoms condense by their elements' measured enthalpies of sublimation (CRC Handbook, 2000), and a compound forms from its elements in rev-vdW-DF2. It has no spin–orbit coupling, whose lowering of a heavy atom would put deposition further downhill. No rate or simulation uses it. Against the tabulated enthalpies of 12 reductions of gaseous halides and oxides by H₂, the mean absolute error was 0.46 eV (20% of the mean size) in ωB97M-V, 0.55 (23%) in ωB97M(2) and 0.35 (15%) in CCSD(T). So ωB97M-V missed our pass mark (0.5 eV and 15%). On the 26 reactions by which the slabs' methods were checked, the mean absolute error was 0.72 eV (21% of the mean size) in ωB97M-V, 0.85 (25%) in ωB97M(2) and 0.32 (9.4%) in CCSD(T). On the 3 that burn ligands, the mean absolute error was 1.68 eV (2.7% of the mean size) in ωB97M-V, 1.68 (2.7%) in ωB97M(2) and 0.32 (2.1%) in CCSD(T) (on the 1 that gave a value). No scored case had Rh or Ir.", "enthalpy_at_25_°C_eV": {"CCSD(T)": 8.07, "ωB97M-V": 8.34, "ωB97M(2)": 8.57}}}, "doses": [{"dose": "NbH3Cp2", "sum": "NbH3Cp2(g) → Nb(cyclo[CCHCHCHCH])* + C2H2(g) + CCC* + 7/2 H2(g)", "steps": [{"step": "NbH3Cp2(g) → NbH3Cp2*", "rev-vdW-DF2": [-1.51, 0.0, 3.7, 3.7, 3.7], "r²SCAN+rVV10": [-1.64, 0.0, 3.7, 3.7, 3.7], "optB88-vdW": [-1.54, 0.0, 3.7, 3.7, 3.7], "RPBE": [-0.16, 0.0, 0.2, 0.1, 0.1]}, {"step": "NbH3Cp2* → NbH3(cyclo[CCHCHCHCH])(Cp)* + H*", "rev-vdW-DF2": [-0.82, 0.33, 11.1, 11.4, 11.6], "r²SCAN+rVV10": [-0.92, 0.46, 9.6, 10.1, 10.6], "optB88-vdW": [-0.66, 0.48, 9.4, 10.0, 10.4], "RPBE": [-0.31, 0.83, 5.7, 7.0, 7.8], "bonds_at_the_saddle": "C–H 1.44 Å", "log10_prefactor": 14.2}, {"step": "NbH3(cyclo[CCHCHCHCH])(Cp)* → NbH3(Cp)* + cyclo[CCHCHCHCH]*", "rev-vdW-DF2": [-1.11, 1.2, 1.2, 3.5, 5.1], "r²SCAN+rVV10": [-1.24, 1.38, -0.6, 2.0, 3.8], "optB88-vdW": [-1.07, 1.13, 2.1, 4.2, 5.7], "RPBE": [-0.93, 0.94, 4.1, 5.9, 7.1], "bonds_at_the_saddle": "Nb–C 3.06 Å", "log10_prefactor": 14.1}, {"step": "NbH3(Cp)* → NbH2(Cp)* + H*", "rev-vdW-DF2": [-0.58, 0.31, 10.4, 10.9, 11.3], "r²SCAN+rVV10": [-0.65, 0.33, 10.1, 10.7, 11.1], "optB88-vdW": [-0.59, 0.31, 10.4, 10.9, 11.3], "RPBE": [-0.6, 0.29, 10.5, 11.0, 11.4], "bonds_at_the_saddle": "Nb–H 2.59 Å", "log10_prefactor": 13.6}, {"step": "NbH2(Cp)* → NbH(Cp)* + H*", "rev-vdW-DF2": [-0.22, 0.25, 10.7, 11.2, 11.5], "r²SCAN+rVV10": [-0.32, 0.14, 12.0, 12.2, 12.4], "optB88-vdW": [-0.18, 0.28, 10.4, 10.9, 11.3], "RPBE": [-0.41, 0.07, 12.7, 12.8, 12.8], "bonds_at_the_saddle": "Nb–H 2.45 Å", "log10_prefactor": 13.4}, {"step": "NbH(Cp)* → Nb(Cp)* + H*", "rev-vdW-DF2": [-0.06, 0.54, 8.1, 9.1, 9.7], "r²SCAN+rVV10": [-0.1, 0.59, 7.6, 8.6, 9.3], "optB88-vdW": [-0.03, 0.56, 7.9, 8.8, 9.5], "RPBE": [-0.1, 0.51, 8.4, 9.3, 9.9], "bonds_at_the_saddle": "Nb–H 2.56 Å", "log10_prefactor": 13.8}, {"step": "Nb(Cp)* → Nb(cyclo[CCHCHCHCH])* + H*", "rev-vdW-DF2": [0.16, 1.55, -2.4, 0.1, 2.0], "r²SCAN+rVV10": [0.12, 1.67, -3.8, -1.0, 1.0], "optB88-vdW": [0.2, 1.66, -3.7, -0.9, 1.1], "RPBE": [0.36, 1.77, -4.8, -1.8, 0.3], "bonds_at_the_saddle": "C–H 1.71 Å", "log10_prefactor": 13.8}, {"step": "cyclo[CCHCHCHCH]* → cyclo[CCCHCHCH]* + H*", "rev-vdW-DF2": [-0.41, 1.01, 4.5, 6.0, 7.1], "r²SCAN+rVV10": [-0.51, 1.19, 2.6, 4.5, 5.8], "optB88-vdW": [-0.38, 1.08, 3.8, 5.5, 6.6], "RPBE": [-0.28, 1.09, 3.7, 5.3, 6.6], "bonds_at_the_saddle": "C–H 1.56 Å", "log10_prefactor": 15.0}, {"step": "cyclo[CCCHCHCH]* → CHCHCHCC*", "rev-vdW-DF2": [-0.07, 1.82, -4.8, -1.5, 0.8], "r²SCAN+rVV10": [0.08, 2.07, -7.4, -3.7, -1.0], "optB88-vdW": [-0.06, 1.74, -3.9, -0.8, 1.4], "RPBE": [0.18, 1.68, -3.2, -0.2, 1.9], "bonds_at_the_saddle": "C–C 2.32 Å", "log10_prefactor": 14.5}, {"step": "CHCHCHCC* → CHCC* + C2H2*", "rev-vdW-DF2": [0.37, 1.68, -3.7, -0.7, 1.5], "r²SCAN+rVV10": [0.25, 1.77, -4.7, -1.5, 0.8], "optB88-vdW": [0.29, 1.68, -3.8, -0.7, 1.4], "RPBE": [0.23, 1.63, -3.1, -0.2, 1.9], "bonds_at_the_saddle": "C–C 2.24 Å", "log10_prefactor": 14.1}, {"step": "CHCC* → CCC* + H*", "rev-vdW-DF2": [0.2, 1.14, 2.2, 4.0, 5.3], "r²SCAN+rVV10": [0.16, 1.25, 1.0, 3.0, 4.5], "optB88-vdW": [0.19, 1.18, 1.7, 3.6, 5.0], "RPBE": [0.27, 1.24, 1.1, 3.2, 4.6], "bonds_at_the_saddle": "C–H 1.72 Å", "log10_prefactor": 14.1}, {"step": "C2H2* → C2H2(g)", "rev-vdW-DF2": [2.67, 2.67, -10.6, -5.8, -2.4], "r²SCAN+rVV10": [2.96, 2.96, -13.6, -8.3, -4.5], "optB88-vdW": [2.61, 2.61, -9.9, -5.2, -1.9], "RPBE": [2.07, 2.07, -4.2, -0.5, 2.1], "log10_prefactor": 17.8}, {"step": "2 H* → H2*", "times": "7/2", "note": "Its top is the highest of several saddles.", "rev-vdW-DF2": [0.68, 1.35, -0.7, 1.9, 3.7], "r²SCAN+rVV10": [0.78, 1.51, -2.5, 0.4, 2.5], "optB88-vdW": [0.68, 1.31, -0.3, 2.2, 4.0], "RPBE": [0.61, 1.27, 0.1, 2.6, 4.3], "bonds_at_the_saddle": "H–H 0.77 Å", "log10_prefactor": 13.7}, {"step": "H2* → H2(g)", "times": "7/2", "rev-vdW-DF2": [0.23, 0.23, 13.0, 13.1, 13.1], "r²SCAN+rVV10": [0.3, 0.3, 12.4, 12.8, 13.1], "optB88-vdW": [0.16, 0.16, 13.0, 13.1, 13.1], "RPBE": [0.02, 0.02, 13.0, 13.1, 13.1], "log10_prefactor": 15.1}]}, {"dose": "SiH4", "sum": "2 SiH4(g) → 4 H2(g) + 2 Si*", "steps": [{"step": "SiH4(g) → SiH4*", "times": "2", "rev-vdW-DF2": [-0.85, 0.0, 5.2, 5.1, 5.1], "r²SCAN+rVV10": [-0.91, 0.0, 5.2, 5.1, 5.1], "optB88-vdW": [-0.69, 0.0, 5.2, 5.1, 5.1], "RPBE": [-0.22, 0.0, 4.1, 3.8, 3.6]}, {"step": "SiH4* → SiH3* + H*", "times": "2", "rev-vdW-DF2": [-0.51, 0.03, 13.0, 13.1, 13.1], "r²SCAN+rVV10": [-0.61, 0.04, 13.0, 13.1, 13.1], "optB88-vdW": [-0.59, 0.05, 13.0, 13.0, 13.1], "RPBE": [-0.5, 0.04, 13.0, 13.1, 13.1], "bonds_at_the_saddle": "Si–H 1.98 Å", "log10_prefactor": 13.3}, {"step": "SiH3* → SiH2* + H*", "times": "2", "rev-vdW-DF2": [-0.4, 0.15, 12.4, 12.5, 12.6], "r²SCAN+rVV10": [-0.42, 0.2, 11.9, 12.1, 12.3], "optB88-vdW": [-0.23, 0.34, 10.4, 10.9, 11.2], "RPBE": [-0.38, 0.17, 12.2, 12.3, 12.5], "bonds_at_the_saddle": "Si–H 2.27 Å", "log10_prefactor": 13.9}, {"step": "SiH2* → SiH* + H*", "times": "2", "rev-vdW-DF2": [-0.38, 0.03, 13.0, 13.1, 13.1], "r²SCAN+rVV10": [-0.47, 0.01, 13.0, 13.1, 13.1], "optB88-vdW": [-0.39, 0.04, 13.0, 13.1, 13.1], "RPBE": [-0.31, 0.08, 12.7, 12.8, 12.8], "bonds_at_the_saddle": "Si–H 1.97 Å", "log10_prefactor": 13.3}, {"step": "SiH* → Si* + H*", "times": "2", "rev-vdW-DF2": [0.01, 0.75, 6.1, 7.4, 8.3], "r²SCAN+rVV10": [0.0, 0.91, 4.4, 6.0, 7.1], "optB88-vdW": [-0.05, 0.79, 5.7, 7.1, 8.1], "RPBE": [0.01, 0.77, 5.9, 7.2, 8.2], "bonds_at_the_saddle": "Si–H 1.95 Å", "log10_prefactor": 14.0}, {"step": "2 H* → H2*", "times": "4", "values": "as above"}, {"step": "H2* → H2(g)", "times": "4", "values": "as above"}]}, {"dose": "H2", "sum": "Nb(cyclo[CCHCHCHCH])* + CCC* + 2 H2(g) + 2 Si* → NbSi2(s) + 4 C2H2(g)", "steps": [{"step": "Nb(cyclo[CCHCHCHCH])* → Nb* + cyclo[CCHCHCHCH]*", "note": "Its top is the highest of several saddles.", "rev-vdW-DF2": [1.46, 2.76, -15.9, -10.8, -7.2], "r²SCAN+rVV10": [1.2, 2.89, -17.2, -11.9, -8.2], "optB88-vdW": [1.45, 2.73, -15.5, -10.5, -7.0], "RPBE": [1.72, 2.91, -17.4, -12.1, -8.3], "bonds_at_the_saddle": "Nb–C 3.70 Å", "log10_prefactor": 13.5}, {"step": "cyclo[CCHCHCHCH]* → cyclo[CCCHCHCH]* + H*", "values": "as above"}, {"step": "cyclo[CCCHCHCH]* → CHCHCHCC*", "values": "as above"}, {"step": "CHCHCHCC* → CHCC* + C2H2*", "values": "as above"}, {"step": "H2(g) → H2*", "times": "2", "rev-vdW-DF2": [-0.23, 0.0, 5.5, 5.3, 5.2], "r²SCAN+rVV10": [-0.3, 0.0, 5.8, 5.7, 5.7], "optB88-vdW": [-0.16, 0.0, 4.9, 4.8, 4.7], "RPBE": [-0.02, 0.0, 3.3, 3.5, 3.6]}, {"step": "H2* → 2 H*", "times": "2", "note": "Its top is the highest of several saddles.", "rev-vdW-DF2": [-0.68, 0.67, 6.6, 7.8, 8.7], "r²SCAN+rVV10": [-0.78, 0.73, 6.0, 7.3, 8.3], "optB88-vdW": [-0.68, 0.63, 7.0, 8.2, 9.1], "RPBE": [-0.61, 0.65, 6.8, 8.0, 8.9], "bonds_at_the_saddle": "H–H 0.77 Å", "log10_prefactor": 13.7}, {"step": "CCC* + H* → CHCC*", "rev-vdW-DF2": [-0.2, 0.94, 3.6, 5.3, 6.4], "r²SCAN+rVV10": [-0.16, 1.09, 2.0, 3.9, 5.3], "optB88-vdW": [-0.19, 0.99, 3.0, 4.8, 6.1], "RPBE": [-0.27, 0.97, 3.3, 5.0, 6.2], "bonds_at_the_saddle": "C–H 1.72 Å", "log10_prefactor": 13.5}, {"step": "CHCC* → C2* + CH*", "times": "2", "rev-vdW-DF2": [0.43, 1.38, -1.5, 1.0, 2.7], "r²SCAN+rVV10": [0.39, 1.42, -2.0, 0.6, 2.4], "optB88-vdW": [0.46, 1.39, -1.7, 0.8, 2.6], "RPBE": [0.4, 1.39, -1.7, 0.8, 2.6], "bonds_at_the_saddle": "C–C 2.00 Å", "log10_prefactor": 13.1}, {"step": "C2* + H* → CHC*", "times": "2", "rev-vdW-DF2": [-0.69, 0.95, 3.2, 4.9, 6.1], "r²SCAN+rVV10": [-0.72, 1.06, 2.0, 3.9, 5.2], "optB88-vdW": [-0.74, 0.93, 3.4, 5.0, 6.2], "RPBE": [-0.78, 0.94, 3.3, 4.9, 6.1], "bonds_at_the_saddle": "C–H 1.58 Å", "log10_prefactor": 13.2}, {"step": "CHC* + H* → C2H2*", "times": "2", "rev-vdW-DF2": [0.17, 1.05, 2.4, 4.3, 5.7], "r²SCAN+rVV10": [0.12, 1.21, 0.8, 3.0, 4.5], "optB88-vdW": [0.15, 1.13, 1.6, 3.7, 5.1], "RPBE": [-0.01, 1.07, 2.2, 4.2, 5.5], "bonds_at_the_saddle": "C–H 1.50 Å", "log10_prefactor": 13.6}, {"step": "2 CH* → C2H2*", "rev-vdW-DF2": [0.37, 1.13, 1.4, 3.5, 5.0], "r²SCAN+rVV10": [0.37, 1.32, -0.6, 1.9, 3.6], "optB88-vdW": [0.4, 1.22, 0.5, 2.7, 4.3], "RPBE": [0.22, 1.16, 1.1, 3.3, 4.8], "bonds_at_the_saddle": "C–C 1.82 Å", "log10_prefactor": 13.4}, {"step": "C2H2* → C2H2(g)", "times": "4", "values": "as above"}, {"step": "Nb* → Nb(s)", "reaction_energy_eV": {"rev-vdW-DF2": -0.3, "r²SCAN+rVV10": 0.05, "optB88-vdW": -0.34, "RPBE": -0.16}}, {"step": "1/2 Nb(s) + Si* → 1/2 NbSi2(s)", "times": "2", "reaction_energy_eV": {"rev-vdW-DF2": -0.68, "r²SCAN+rVV10": -0.78, "optB88-vdW": -0.56, "RPBE": -0.66}}]}]}, "competing_reactions": {"fastest_steps_of_each_reactant_and_ligand": {"NbH3Cp2*": [{"step": "NbH3Cp2* → NbH3(cyclo[CCHCHCHCH])(Cp)* + H*", "values": "as above"}, {"step": "NbH3Cp2* → NbH2Cp2* + H*", "rev-vdW-DF2": [-1.08, 0.28, 10.2, 10.6, 10.8], "r²SCAN+rVV10": [-1.2, 0.25, 10.6, 10.9, 11.1], "optB88-vdW": [-1.03, 0.42, 8.8, 9.4, 9.9], "RPBE": [-0.94, 0.78, 4.9, 6.2, 7.2], "bonds_at_the_saddle": "Nb–H 2.72 Å", "log10_prefactor": 13.1}, {"step": "NbH3Cp2* → NbH3(Cp)* + (Cp)*", "rev-vdW-DF2": [-1.43, 0.37, 8.8, 9.3, 9.7], "r²SCAN+rVV10": [-1.52, 0.46, 7.9, 8.6, 9.1], "optB88-vdW": [-1.28, 0.44, 8.1, 8.8, 9.3], "RPBE": [-1.0, 0.71, 5.1, 6.3, 7.2], "bonds_at_the_saddle": "Nb–C 2.73 Å", "log10_prefactor": 12.6}, {"step": "NbH3Cp2* → NbH3Cp2(g)", "rev-vdW-DF2": [1.51, 1.51, 2.1, 4.8, 6.6], "r²SCAN+rVV10": [1.64, 1.64, 0.6, 3.5, 5.6], "optB88-vdW": [1.54, 1.54, 1.7, 4.4, 6.3], "RPBE": [0.16, 0.16, 13.0, 13.1, 13.1], "log10_prefactor": 18.0}], "SiH4*": [{"step": "SiH4* → SiH3* + H*", "values": "as above"}, {"step": "SiH4* → SiH4(g)", "rev-vdW-DF2": [0.85, 0.85, 7.3, 8.8, 9.9], "r²SCAN+rVV10": [0.91, 0.91, 6.7, 8.3, 9.4], "optB88-vdW": [0.69, 0.69, 9.1, 10.3, 11.1], "RPBE": [0.22, 0.22, 13.0, 13.1, 13.1], "log10_prefactor": 16.3}], "H2*": [{"step": "H2* → H2(g)", "values": "as above"}, {"step": "H2* → 2 H*", "values": "as above"}], "(Cp)*": [{"step": "(Cp)* → cyclo[CCHCHCHCH]* + H*", "rev-vdW-DF2": [-0.51, 0.97, 4.5, 6.1, 7.2], "r²SCAN+rVV10": [-0.63, 1.01, 4.1, 5.7, 6.9], "optB88-vdW": [-0.46, 0.99, 4.3, 5.9, 7.1], "RPBE": [-0.25, 0.86, 5.7, 7.1, 8.1], "bonds_at_the_saddle": "C–H 1.53 Å", "log10_prefactor": 14.6}, {"step": "(Cp)* → CHCHCHCHCH*", "rev-vdW-DF2": [-0.32, 1.23, 0.1, 2.3, 3.8], "r²SCAN+rVV10": [-0.26, 1.27, -0.3, 1.9, 3.5], "optB88-vdW": [-0.27, 1.32, -0.9, 1.5, 3.1], "RPBE": [0.07, 1.54, -3.2, -0.4, 1.5], "bonds_at_the_saddle": "C–C 2.03 Å", "log10_prefactor": 13.1}]}, "the_precursor_alone": {"about": "One dose and purge of the precursor on the clean face at 400 °C, in rev-vdW-DF2's simulation.", "gases_given_off_less_taken_up_per_nm2": {"H2(g)": 5.9, "NbH3Cp2(g)": -1.9, "C2H2(g)": 0.31, "CpH(g)": 0.015, "SiH4(g)": 0.0076}, "left_on_each_nm2": {"Nb(cyclo[CCHCHCHCH])*": 1.9, "Si*": 1.5, "CHCHCHCC*": 0.96, "CCC*": 0.66, "cyclo[CH(Si)CHCHCHCH]*": 0.27, "cyclo[CCCHCHCH]*": 0.085}, "one_of_its_routes": "NbH3Cp2(g) → Nb(cyclo[CCHCHCHCH])* + CHCHCHCC* + 3 H2(g)", "steps": [{"step": "NbH3Cp2(g) → NbH3Cp2*", "values": "as above"}, {"step": "NbH3Cp2* → NbH3(cyclo[CCHCHCHCH])(Cp)* + H*", "values": "as above"}, {"step": "NbH3(cyclo[CCHCHCHCH])(Cp)* → NbH3(Cp)* + cyclo[CCHCHCHCH]*", "values": "as above"}, {"step": "NbH3(Cp)* → NbH2(Cp)* + H*", "values": "as above"}, {"step": "NbH2(Cp)* → NbH(Cp)* + H*", "values": "as above"}, {"step": "NbH(Cp)* → Nb(Cp)* + H*", "values": "as above"}, {"step": "Nb(Cp)* → Nb(cyclo[CCHCHCHCH])* + H*", "values": "as above"}, {"step": "cyclo[CCHCHCHCH]* → cyclo[CCCHCHCH]* + H*", "values": "as above"}, {"step": "cyclo[CCCHCHCH]* → CHCHCHCC*", "values": "as above"}, {"step": "2 H* → H2*", "times": "3", "values": "as above"}, {"step": "H2* → H2(g)", "times": "3", "values": "as above"}]}, "by_thermodynamics": {"about": "Each reactant's most favourable overall reaction by itself or with the film, whatever its rate, among the calculated solids and this network's gases, by rev-vdW-DF2's free energy at 300 °C.", "NbH3Cp2": {"reaction": "3 NbSi2(s) + NbH3Cp2(g) → 4 NbC(s) + 6 SiC(s) + 13/2 H2(g)", "electronic energy, and free energy at 200, 300 and 400 °C with each gas at 1 bar, in eV": {"rev-vdW-DF2": [-4.3, -8.29, -8.86, -9.45], "r²SCAN+rVV10": [-4.55, -8.54, -9.11, -9.7], "optB88-vdW": [-5.25, -9.25, -9.82, -10.4], "RPBE": [-0.96, -4.95, -5.52, -6.11]}, "agreement": "The functionals agree on the sign at 300 °C, where they differ by up to 4.30 eV, or 52% of its mean size."}, "SiH4": {"reaction": "SiH4(g) → Si(s) + 2 H2(g)", "electronic energy, and free energy at 200, 300 and 400 °C with each gas at 1 bar, in eV": {"rev-vdW-DF2": [-0.24, -0.74, -0.84, -0.94], "r²SCAN+rVV10": [-0.18, -0.69, -0.78, -0.88], "optB88-vdW": [-0.2, -0.7, -0.8, -0.9], "RPBE": [0.0, -0.51, -0.6, -0.7]}, "agreement": "The functionals agree on the sign at 300 °C, where they differ by up to 0.24 eV, or 32% of its mean size."}, "H2": "none"}, "decomposition_in_the_gas": {"method": "Single points in Gaussian bases in our DFT code, on PBE0-D3(BJ) structures, for the single steps that a search with the learned potential OrbMol-v2 found likeliest. Saddles have transition-state theory's rates, and bonds that break without one a ceiling, from rejoining at every collision. The rates are for 10 Pa of the vapour in 100 Pa of N2, and are forward ones alone, so less is lost where the products rejoin. Surfaces, chains and routes of several steps aren't counted, and can be far faster. Against 5 measured rates of silanes' and aluminium alkyls' eliminations at high pressure, the rates were off by a mean factor of 18.1 in ωB97M-V, 19.8 in PBE0-D3(BJ) and 86.0 in r²SCAN-D4. As free-energy barriers, in ωB97M-V, 8 differences between them of over 0.2 eV (0.68 on average) were 29% off, and 100% had the right sign. So ωB97M-V missed our pass mark (tenfold, with differences under 50% off and 85% right in sign). No transition metal's rate was checked, nor the slowing at low pressure. These rates aren't in the simulation.", "NbH3Cp2": {"fastest_at_400_°C": "NbH3Cp2 → NbHCp2 + H2", "doubts": ["Some of these results are doubtful; see the notes after them."], "log10 of a ceiling on the calculated channels' forward rate per second at 200, 300 and 400 °C": {"ωB97M-V": [6.1, 6.6, 6.7], "PBE0-D3(BJ)": [5.9, 6.5, 6.7], "r²SCAN-D4": [5.9, 6.5, 6.7], "ωB97M(2)": [5.7, 6.4, 6.7], "CCSD(T)": [5.7, 6.4, 6.7]}, "notes_on_the_results": {"doubts": ["The fastest channel, NbH3Cp2 → NbHCp2 + H2, needs a change of spin, so its real rate may be lower by many powers of ten."]}}, "SiH4": {"fastest_at_400_°C": "SiH4 → SiH2 + H2", "doubts": ["This molecule is one of the check's. At 837 °C and high pressure, ωB97M-V's rate for single molecules is 7.4 times too slow."], "log10 of the calculated channels' forward rate per second at 200, 300 and 400 °C": {"ωB97M-V": [-13.9, -9.4, -6.3], "PBE0-D3(BJ)": [-14.8, -10.2, -6.9], "r²SCAN-D4": [-15.2, -10.5, -7.2], "ωB97M(2)": [-14.9, -10.2, -7.0], "CCSD(T)": [-14.4, -9.8, -6.7]}}, "H2": {"fastest_at_400_°C": "H2 → 2 H", "log10 of a ceiling on the calculated channels' forward rate per second at 200, 300 and 400 °C": {"ωB97M-V": [-39.8, -31.6, -25.8], "PBE0-D3(BJ)": [-38.0, -30.1, -24.5], "r²SCAN-D4": [-39.4, -31.3, -25.6], "ωB97M(2)": [-39.8, -31.6, -25.8], "CCSD(T)": [-40.2, -31.9, -26.1]}}}}, "simulated_growth": {"about": "Simulated every 25 °C. Growth is the metal's atoms a nm² in the last cycle, and counts from 0.15. It's unlimited, as in chemical vapour deposition, if it's over 30 or if a dose of the precursor by itself still deposits over a quarter as much after 200 to 1,900 s of it, on the shared steps, which lack any traps or routes that this cycle's add. That deposit may then still be changing, by tenfold or more. What one reactant deposits otherwise is named at about that share, and etching is a net loss of the metal. Such rates assume an endless supply of gas. Self-limited growth needn't be saturated, since the cycle may clear the residues that stop a reactant by itself. A window is where growth is self-limited, the metal's share of the deposit is within 9 at.% of the film's, the precursor doesn't go on depositing with its residues, and no foreign solid is named. One is named only if it's favoured at the end of every dose (in unlimited growth, of the precursor's), among the elements and the incomplete set of compounds, nearly all binary, that were calculated. The face also has to hold over one atom a nm² of each of its foreign elements, even if only in whole ligands, so a solid may be favoured within a window too. Of several, the one that gains most for each of its atoms is named, though another may be more stable. Wherever growth passed those tests as self-limited, up to five cycles were also run with the precursor's dose 100 times as long, and likewise with that of any co-reactant with Al or Zn. The precursor's part of a deposit is its metal, and that co-reactant's is all the rest. Unless that part was then under 4.5 atoms a nm², or under 7.5 times the usual growth, whole runs followed with the dose 10 and 100 times as long, and one that swings gives its mean. A rise from one length to the next is steep if each usual dose's length adds over 0.15 atoms a nm², and over a quarter of the usual growth. Growth doesn't count as self-limited where that part passes 45 atoms a nm² (80 for the precursor on a metal, with a co-reactant of Si or B, or with one of Al or Zn where the precursor alone deposits under 0.15) with or after a steep rise, even if it then levels off. Where the hundredfold dose gave under 45, but over 13.5 and over 22.5 times the usual growth, a dose 1,000 times as long was run too, which counts only if its own rise is steep. All those runs start from the clean face, which a longer dose can poison sooner, so a rise can be missed. The amounts are given up to 400 °C, and not for the further runs. All four functionals put every checked deposition from a halide, a carbonyl or RuO4 too far uphill, by about half of its enthalpy's mean size, so a lack of growth, or etching, may be false even where they agree.", "doubt": "The precursor's carbon has no sink in the model's main runs, so any that stays shuts the face, and limits the growth by assumption. A lack of deposition by the precursor alone, or a window's upper end, is therefore no sign that it's stable. In the other limit, if its carbon can also become graphite with no barrier, which may be too easy, the precursor alone first goes on depositing at 625 °C in rev-vdW-DF2. Only bare C atoms and chains become graphite, so any other fragments can jam the face, and delay that by over 100 K. Near or below the simulated amounts of Nb(Cp)* and Si*, DFT's layers rebuild the face or react, so their saturation is unsure, and a real face may go on reacting.", "rev-vdW-DF2": {"outcomes": {"50 to 125 °C": "no growth of NbSi2", "150 to 575 °C": "no growth of NbSi2, with solid SiC favoured", "600 to 650 °C": "self-limited growth, with solid SiC favoured"}, "°C": [100, 150, 200, 250, 300, 350, 400], "Nb in a cycle": [0, 0, 0, 0, 0, 0, 0], "Si in a cycle": [0, 0, 0, 0, 0, 0, 0], "Nb from the precursor alone, with no sink for its carbon": [0, 0, 0, 0, 0, 0, 0], "Nb from the precursor alone, if its residues can form solids, and its carbon graphite, with no barrier": [0, 0, 0, 0, 0, 0, 0], "C left in broken ligands by its first dose": [13, 13, 13, 16, 20, 20, 18], "at_400_°C_where_the_cycles_give_no_growth": {"left_on_each_nm2": {"Si*": 16, "Nb(cyclo[CCHCHCHCH])*": 3.2, "CCC*": 0.75, "CCHCHC*": 0.091}, "most_limiting_step": "The face is still slowly filling with C, of which the doses remove less than they bring."}}, "r²SCAN+rVV10": {"outcomes": {"50 to 175 °C": "no growth of NbSi2", "200 to 600 °C": "no growth of NbSi2, with solid SiC favoured", "625 to 650 °C": "self-limited growth, with solid SiC favoured"}, "°C": [100, 150, 200, 250, 300, 350, 400], "Nb in a cycle": [0, 0, 0, 0, 0, 0, 0], "Si in a cycle": [0, 0, 0, 0, 0, 0, 0], "Nb from the precursor alone, with no sink for its carbon": [0, 0, 0, 0, 0, 0, 0], "Nb from the precursor alone, if its residues can form solids, and its carbon graphite, with no barrier": [0, 0, 0, 0, 0, 0, 0], "C left in broken ligands by its first dose": [14, 13, 13, 13, 18, 23, 21], "at_400_°C_where_the_cycles_give_no_growth": {"left_on_each_nm2": {"Si*": 16, "Nb(cyclo[CCHCHCHCH])*": 3.6, "cyclo[CCCHCHCH]*": 0.12, "CCC*": 0.11}, "most_limiting_step": "Nb(cyclo[CCHCHCHCH])* → Nb* + cyclo[CCHCHCHCH]*, in the dose and purge of SiH4. Its barrier on the bare face is 2.89 eV. Made ten times faster both ways, it raises the growth a few cycles later from 7.1e-07 to 7.1e-06, the most of 46 tried that pile up no residue. Over the last 20 of 200 more cycles the mean growth is 7.5e-06 with that haste, and 7.5e-07 without. It makes a bare adatom, which real growth may not need."}}, "optB88-vdW": {"outcomes": {"50 to 100 °C": "no growth of NbSi2", "125 to 575 °C": "no growth of NbSi2, with solid SiC favoured", "600 to 650 °C": "self-limited growth, with solid SiC favoured"}, "°C": [100, 150, 200, 250, 300, 350, 400], "Nb in a cycle": [0, 0, 0, 0, 0, 0, 0], "Si in a cycle": [0, 0, 0, 0, 0, 0, 0], "Nb from the precursor alone, with no sink for its carbon": [0, 0, 0, 0, 0, 0, 0], "Nb from the precursor alone, if its residues can form solids, and its carbon graphite, with no barrier": [0, 0, 0, 0, 0, 0, 0], "C left in broken ligands by its first dose": [13, 12, 11, 10, 14, 17, 16], "at_400_°C_where_the_cycles_give_no_growth": {"left_on_each_nm2": {"Si*": 16, "Nb(cyclo[CCHCHCHCH])*": 2.3, "CCC*": 2.0}, "most_limiting_step": "The face is still slowly filling with C, of which the doses remove less than they bring."}}, "RPBE": {"outcomes": {"50 to 650 °C": "no growth of NbSi2"}, "°C": [100, 150, 200, 250, 300, 350, 400], "Nb in a cycle": [0, 0, 0, 0, 0, 0, 0], "Si in a cycle": [0, 0, 0, 0, 0, 0, 0], "Nb from the precursor alone, with no sink for its carbon": [0, 0, 0, 0, 0, 0, 0], "Nb from the precursor alone, if its residues can form solids, and its carbon graphite, with no barrier": [0, 0, 0, 0, 0, 0, 0], "C left in broken ligands by its first dose": [0, 0, 0, 0, 0, 0, 0], "at_400_°C_where_the_cycles_give_no_growth": {"left_on_each_nm2": {"Si*": 16}}}, "rev-vdW-DF2, if every adsorbate crowds every other": {"50 to 150 °C": "no growth of NbSi2", "175 to 550 °C": "no growth of NbSi2, with solid SiC favoured", "575 to 650 °C": "no growth of NbSi2"}}, "one_simulated_cycle": {"about": "Cycle 34 of rev-vdW-DF2's simulation at 600 °C, on each nm². Only the largest amounts are given.", "doses": [{"dose": "NbH3Cp2", "gases_given_off_less_taken_up": {"H2(g)": 1.1, "C2H2(g)": 0.32, "NbH3Cp2(g)": -0.29}, "left_after_its_purge": {"Si*": 15, "Nb(cyclo[CCHCHCHCH])*": 2.9, "CCC*": 0.85}, "change_in_solids": {"NbSi2(s)": 0.059}}, {"dose": "SiH4", "gases_given_off_less_taken_up": {"H2(g)": 1.3, "SiH4(g)": -0.58, "C2H2(g)": 0.12}, "left_after_its_purge": {"Si*": 16, "Nb(cyclo[CCHCHCHCH])*": 2.8, "CCC*": 0.97}, "change_in_solids": {"NbSi2(s)": 0.12}}, {"dose": "H2", "gases_given_off_less_taken_up": {"C2H2(g)": 0.99, "H2(g)": -0.85, "CH3(g)": 0.05}, "left_after_its_purge": {"Si*": 16, "Nb(cyclo[CCHCHCHCH])*": 2.7, "CCC*": 0.48}, "change_in_solids": {"NbSi2(s)": 0.11}}]}, "simulated_window_up_to_400_°C": {"rev-vdW-DF2": "none", "r²SCAN+rVV10": "none", "optB88-vdW": "none", "RPBE": "none", "agreement": "No functional has one.", "rev-vdW-DF2, if every adsorbate crowds every other": "none"}}